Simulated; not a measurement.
{"series": "Capture at the levels of Ga_Ge–In_Ge in germanium", "what_changes": "the charge", "about": "These values are gathered from the members' own records, and the series may have further members that aren't given here. A pair of members is compared in the methods that have both. The methods disagree on it if two put it in opposite orders, each by more than any stated margin, and it's otherwise too close to tell if one is within that margin. Signs are counted likewise. A percentage is null where the mean size is within the margin. Agreement between methods doesn't show that they're right.", "quantities": [{"quantity": "the level above the valence band, in eV", "methods_and_checks": ["DFT, in supercells of 120 to 224 sites, with the screened hybrid HSE06, r²SCAN with 1/ε∞ of exact exchange (DD-r²SCAN), the middle-range hybrid HISS and plain r²SCAN. Each has its own band edges and its own curves, along the line between the two charges' minima. A small v is a vacancy. HSE06's levels passed their lab check, missing 55 measured ones, mostly in Si, Ge and GaN, by 0.13 eV on average (10% of the gap), while HISS's and r²SCAN's failed it. HSE06's differences within a host missed by 0.14 eV, nearly their own mean size, its only three in oxides were about 0.4 eV too shallow, and no gate oxide or silicon nitride was checked."], "members": [{"member": "(0/-1)", "note": "Its own record has further notes.", "HISS": 0.24}, {"member": "(-1/-2)", "note": "Its own record has further notes.", "HSE06": 0.42, "DD-r²SCAN": 0.38, "HISS": 0.55}]}, {"quantity": "the mean of the two charges' relaxation energies, in eV", "methods_and_checks": ["DFT, in supercells of 120 to 224 sites, with the screened hybrid HSE06, r²SCAN with 1/ε∞ of exact exchange (DD-r²SCAN), the middle-range hybrid HISS and plain r²SCAN. Each has its own band edges and its own curves, along the line between the two charges' minima. A small v is a vacancy. These missed their lab check: 20 in HSE06, mostly in GaN, were too large by 0.17 eV on average (53% of their mean), as an offset and not a factor, though changes within a host were good to 28%."], "members": [{"member": "(0/-1)", "note": "Its own record has further notes. HSE06's and DD-r²SCAN's rest on an extended curve."}, {"member": "(-1/-2)", "note": "Its own record has further notes. HSE06's and DD-r²SCAN's rest on an extended curve."}]}, {"quantity": "the classical barrier to capturing an electron, in eV, where the level is in the gap and the curves give one under 2.5", "methods_and_checks": ["DFT, in supercells of 120 to 224 sites, with the screened hybrid HSE06, r²SCAN with 1/ε∞ of exact exchange (DD-r²SCAN), the middle-range hybrid HISS and plain r²SCAN. Each has its own band edges and its own curves, along the line between the two charges' minima. A small v is a vacancy. These missed their lab check: half of 16 in HSE06 were 0.12 to 2.3 eV where the measured activation energy is under 0.09, so a high one doesn't show that the real capture is slow."], "members": [{"member": "(0/-1)", "note": "Its own record has further notes. HSE06's, DD-r²SCAN's and HISS's rest on an extended curve."}, {"member": "(-1/-2)", "note": "Its own record has further notes.", "HSE06": 0.06, "DD-r²SCAN": 0.05}]}, {"quantity": "the classical barrier to capturing a hole, in eV, where the level is in the gap and the curves give one under 2.5", "methods_and_checks": ["DFT, in supercells of 120 to 224 sites, with the screened hybrid HSE06, r²SCAN with 1/ε∞ of exact exchange (DD-r²SCAN), the middle-range hybrid HISS and plain r²SCAN. Each has its own band edges and its own curves, along the line between the two charges' minima. A small v is a vacancy. These missed their lab check: half of 16 in HSE06 were 0.12 to 2.3 eV where the measured activation energy is under 0.09, so a high one doesn't show that the real capture is slow."], "members": [{"member": "(0/-1)", "note": "Its own record has further notes. HSE06's, DD-r²SCAN's and HISS's rest on an extended curve.", "HSE06": 0.01, "DD-r²SCAN": 0.0, "HISS": 0.03}, {"member": "(-1/-2)", "note": "Its own record has further notes. HSE06's, DD-r²SCAN's and HISS's rest on an extended curve."}]}]}